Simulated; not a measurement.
{"formula": "CuNb3O8", "space_group": "P2_1/c", "property": "point defect", "of": {"defect": "Mg on Cu's site"}, "method": {"name": "HSE06 supercell at one k-point, with the atoms held where r²SCAN left them after a search in PBEsol, and corrected for its size", "program": "VASP 6.6.1, with our DFT code for the band gap and the permittivities, our DFT code for the step to the valence-band top, and pydefect 0.10.1 for the correction", "known_error": "Twenty donors' levels were 0.13 eV from measured ones on average, but the eight deeper than 0.1 eV were 0.3 off and the worst 1.2. Any check of this hybrid's levels against measurement, here or in the notes, used r²SCAN's step from the supercell's highest filled level to the valence-band top. None was repeated with the hybrid's own step, which is used here. That step is calculated in our DFT code, and is taken to be the same in VASP."}, "notes": ["Charges from +1 to −1 were calculated, in a supercell of 96 atoms whose images lie 9.1 Å apart. There, at one mean-value k-point, away from Γ, VASP relaxed ten defect structures with PBEsol, and then, with r²SCAN, the best at each charge that the defect held. A relaxation stops, often at its first step in the second functional, once it is predicted to gain under 4 meV more in the first or 8 meV in the second, and that gain is counted. One that runs out of steps may have up to 50 meV left. The size correction (after Kumagai and Oba) uses a static permittivity of 28 to 54 by axis.", "Only the nearest neighbours are listed, so longer bonds may be left out.", "The remaining notes are on the crystal's structure and ground state.", "r²SCAN binds monovalent Cu in oxides too weakly against divalent Cu and the metal, by about 0.1 eV for each Cu atom in our test against measurement. So it makes Cu₂O unstable against CuO and Cu, though the real one is stable.", "r²SCAN puts Cu's and Ag's filled d levels too high, so such a compound's gap is typically 0.8 to 1.5 eV too narrow, and can close."], "caution": "Some of these results are doubtful; see the notes after them.", "values": {"host_band_gap_eV": 1.77, "stable_charges": [1, 0], "further_charges_may_be_stable": true, "transition_levels": [{"charges": "+1/0", "above_valence_band_eV": 1.37, "below_conduction_band_eV": 0.41}]}, "structure": {"cell": {"a": 7.523, "b": 5.047, "c": 15.314, "beta": 107.35}, "sites": [["Cu", "4e", 0.2409, 0.244, 0.0801], ["Nb", "4e", 0.0164, 0.7448, 0.1645], ["Nb", "4e", 0.2478, 0.7494, 0.4242], ["Nb", "4e", 0.4911, 0.2378, 0.3324], ["O", "4e", 0.0032, 0.0692, 0.0987], ["O", "4e", 0.0849, 0.581, 0.7844], ["O", "4e", 0.1475, 0.0734, 0.4527], ["O", "4e", 0.2349, 0.6025, 0.1549], ["O", "4e", 0.2782, 0.0781, 0.8452], ["O", "4e", 0.3507, 0.6028, 0.5387], ["O", "4e", 0.416, 0.0724, 0.2182], ["O", "4e", 0.4585, 0.5737, 0.8995]], "relaxed_in": "r²SCAN", "starting_structure": "a calculated one from the Materials Project"}, "ground_state": {"method": "r²SCAN", "program": "our DFT code", "energy_above_hull_meV_per_atom": 18, "magnetic_order": "none"}, "notes_on_the_results": {"notes": ["VASP then ran HSE06 on two of the defect's structures and on the perfect cell, with the atoms held. Those are the states that were stable in r²SCAN or might become so, and the hybrid hasn't tested any other charge. The valence-band top is the perfect cell's highest level, moved by HSE06's own step from its k-point to the true top, and the gap of 1.8 eV is HSE06's by our DFT code. The step from the perfect cell's highest filled level to the valence-band top is −0.06 eV, by two HSE06 runs in our DFT code on r²SCAN's structures: the perfect supercell at its one k-point, and the crystal's own cell on a k-mesh. Having only one k-point shifts that level, usually downwards through the exact exchange, and counting the step from it cancels that error. Here that level has come out above the true top, so the step is below zero.", "As the Fermi level rises through the gap, the defect's charge goes from +1 to 0. (+1/0) lies 1.37 eV above the valence-band top and 0.41 eV below the conduction-band bottom. No negative state was found to be stable in the gap (but no starting structure put a second electron into the first one's distortion).", "Counting from the valence-band top, the study from r²SCAN's energies, in the same gap, has (+1/0) at 1.52 eV. That study's energy at a charge of 0 isn't plain r²SCAN's, whose self-interaction tends to spread a carrier. The trapped electron's energy is taken from its orbital, as calculated in the same structure without that carrier. That study's figures are by VASP.", "At a charge of +1, it has 6 O at 2.05 to 2.19 Å, where Cu had 6 O at 2.08 to 2.37 Å. At a charge of 0, with one unpaired electron and 59% of the atoms' spin on one Nb, it has 6 O at 2.05 to 2.15 Å, where Cu had 6 O at 2.08 to 2.37 Å.", "At a charge of 0, HSE06 leaves a force of 0.8 eV/Å, net of any in the perfect cell, on an atom, so that state might gain up to some tenths of an eV by relaxing.", "At a charge of −1 the extra electrons spread widely from each of the search's usual starting structures that settled in PBEsol, whose conduction band lies too low. A DX centre isn't ruled out."]}, "run_times": {"this_property": ["Our DFT code, r²SCAN single point (48 atoms, 18 k-points): 26 s on 4 vCPUs (AMD EPYC).", "Our DFT code, HSE06 single point with band energies (48 atoms, 32 k-points, bands at 2 k-points): 9.2 min on 32 vCPUs (AMD EPYC).", "Our DFT code, r²SCAN single point with band energies (48 atoms, 36 k-points, bands at 4 k-points): 18 s on 16 vCPUs (AMD EPYC).", "Our DFT code, r²SCAN DFPT Γ-point phonons, permittivity and Born charges with their ground state (48 atoms, 48 k-points, further k-points of its own for the field's response): 11 min on 16 vCPUs (AMD EPYC).", "pydefect, finite-size charge corrections, 16 runs: 2 to 4 s each on 4 vCPUs, summing to 42 s.", "Our DFT code, HSE06 single point of the perfect supercell for the step to the valence-band top (96 atoms, 1 k-point): 31 s on 16 vCPUs (Intel Xeon).", "Our DFT code, HSE06 single point with band edges for the step to the valence-band top (48 atoms, 40 k-points): 2.0 min on 16 vCPUs (Intel Xeon).", "Its runs, timed or not, include those on the perfect crystal, and the semilocal search for the defect's structures."]}}